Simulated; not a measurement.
{"material": "ScB₂ on ZnSe(001)", "family": "metallic compounds on III–V and II–VI semiconductors", "design": {"semiconductor": "ZnSe", "face": "(001)", "contact": "ScB2"}, "name": "ScB₂ on ZnSe(001)", "semiconductor": "ZnSe", "semiconductor_face": "(001)", "contact": "ScB2", "contact_structure": "relaxed from COD 1510831", "contact_space_group": "P6/mmm", "spin": "none, so any magnetic order is left out", "terminating_element": null, "segregated_element": null, "method": "Periodic cells of alternating semiconductor and contact, each with two interfaces and its own orientation of the contact, which takes the strain. The learned potential PET-MAD chose each cell's endings and arrangement. Our DFT code then relaxed all but the semiconductor's middle in r²SCAN (PAW, 480 eV). A barrier joins r²SCAN's Fermi level to the bulk's HSE06 band edges through the electrostatic potential in that middle, with spin–orbit coupling in the valence edge. It and the interface energy are means of the cell's two interfaces. The interface energy is against the bulk semiconductor and the strained contact, whose strain energy is the learned potential's, at the chemical potentials given, which are in the middle of any range that is left free, and against the pure element for any added atoms. That with no reservoir has each cell at the potentials that favour it least, of those that the two crystals allow. A relaxation has settled once its forces are under 0.12 eV/Å and the next step promises under 0.03 eV, or once they are under 0.35 eV/Å and two steps have gained under 0.03 eV.", "check_against_measurements": {"summary": "This method failed its comparison with measurements on such contacts. Against 47 published barriers of cleanly laid contacts on III–V crystals, nearly all pure metals and two on an antimony-covered face, it was 0.30 eV off (root mean square), and 0.19 eV too low on average. The difference between two contacts on one crystal was 0.22 eV off, which is worse than the 0.17 eV of predicting none, though the difference between two semiconductors under one metal did beat that. These compounds, the ordered alloys and interface energies are unchecked. So these values are this method's, and aren't known to be a real contact's.", "properties": {}}, "notes": ["with one cell, the barrier is that of the arrangement found, and another search could give a different one", "every interface is clean and at 0 K; the search lets the outer 3 to 4 Å of each crystal mix, which for a reactive metal can take up most or all of the contact, as that may be only 11 Å thick", "the search is short and can miss the lowest arrangement, and the barriers have no image lowering or band bending", "the k-mesh is shifted to leave out the zone's centre, so states at a band's very edge aren't sampled; a negative barrier means that the Fermi level lies in the band, and its size is rough", "VASP supplied the band edges' small steps from the k-mesh to the true extrema, and the spin–orbit shift", "the comparison with measurements above has no II–VI crystal; in a separate one, electron barriers on ZnS, ZnTe and CdTe were nearly 0.4 eV too low"], "caution": "Some of these results are doubtful; see the notes after them.", "electron_barrier_eV": 0.32, "hole_barrier_eV": 1.97, "hse06_band_gap_eV": 2.29, "interface_energy_J_per_m2": 0.31, "interface_energy_with_no_reservoir_J_per_m2": 2.05, "values_are": "means over the cells", "cells_without_a_result": 0, "barrier_standard_error_eV": 0.63, "barrier_standard_error_is": "from the difference between a cell's two interfaces", "chemical_potentials_against_the_elements_eV": {"Zn": -0.85, "Se": -0.85, "Sc": -1.37, "B": -0.69}, "cells": [{"contact_face": "(0001)", "contact_strains_percent": [4.1, 0.2], "area_angstrom2": 80.3, "formula": "B72Sc45Se46Zn40", "electron_barrier_eV": 0.32, "hole_barrier_eV": 1.97, "interface_energy_J_per_m2": 0.31, "rough_electron_barriers_at_the_semiconductors_upper_and_lower_faces_from_the_field_in_its_middle_eV": [0.95, -0.31], "k_mesh": [6, 2, 1], "largest_force_eV_per_angstrom": 0.099, "relaxation_settled": true, "thickest_mixed_layer_angstrom": 0.0, "contact_atoms": 117, "contact_atoms_over_3.6_angstrom_from_the_semiconductors": 97, "structure_from_the_learned_potential": {"lattice_angstrom": [[4.007, 4.007, 0.0], [-12.022, 8.015, 0.0], [2.136, -2.294, 40.909]], "species": ["B", "B", "B", "B", "B", "B", "B", "B", "B", "B", "B", "B", "B", "B", "B", "B", "B", "B", "Sc", "Sc", "Sc", "Sc", "Sc", "Sc", "Sc", "Sc", "Sc", "Se", "Se", "Se", "Se", "Se", "Zn", "Zn", "Zn", "Zn", "Zn", "Se", "Se", "Se", "Se", "Se", "Zn", "Zn", "Zn", "Zn", "Zn", "Se", "Se", "Se", "Se", "Se", "Zn", "Zn", "Zn", "Zn", "Zn", "Se", "Se", "Se", "Se", "Se", "Zn", "Zn", "Zn", "Zn", "Zn", "Se", "Se", "Se", "Se", "Se", "Zn", "Zn", "Zn", "Zn", "Zn", "Se", "Se", "Se", "Se", "Se", "Zn", "Zn", "Zn", "Zn", "Zn", "Se", "Se", "Se", "Se", "Se", "Zn", "Zn", "Zn", "Zn", "Zn", "Se", "Se", "Se", "Se", "Se", "Zn", "Zn", "Zn", "Zn", "Zn", "Se", "Se", "Se", "Se", "Se", "Se", "Sc", "Sc", "Sc", "Sc", "Sc", "Sc", "Sc", "Sc", "Sc", "B", "B", "B", "B", "B", "B", "B", "B", "B", "B", "B", "B", "B", "B", "B", "B", "B", "B", "Sc", "Sc", "Sc", "Sc", "Sc", "Sc", "Sc", "Sc", "Sc", "B", "B", "B", "B", "B", "B", "B", "B", "B", "B", "B", "B", "B", "B", "B", "B", "B", "B", "Sc", "Sc", "Sc", "Sc", "Sc", "Sc", "Sc", "Sc", "Sc", "B", "B", "B", "B", "B", "B", "B", "B", "B", "B", "B", "B", "B", "B", "B", "B", "B", "B", "Sc", "Sc", "Sc", "Sc", "Sc", "Sc", "Sc", "Sc", "Sc"], "cartesian_positions_angstrom": [[0.459, 2.202, -15.167], [-0.411, 5.779, -15.167], [-3.984, 6.643, -15.161], [-7.986, 9.355, -15.159], [-8.438, 11.093, -15.149], [-3.531, 4.902, -15.149], [-8.856, 6.22, -15.143], [-4.88, 3.533, -15.144], [1.348, 5.32, -15.146], [-7.121, 5.771, -15.142], [-11.1, 8.454, -15.142], [-1.296, 2.659, -15.144], [1.796, 3.54, -15.14], [-1.746, 4.441, -15.137], [-2.651, 7.987, -15.132], [-9.32, 8.009, -15.127], [-5.766, 7.112, -15.123], [-6.202, 8.886, -15.12], [-0.868, 0.834, -13.519], [-3.087, 3.137, -13.524], [-5.36, 5.322, -13.51], [-6.604, 10.677, -13.502], [-9.816, 9.796, -13.45], [-4.401, 8.371, -13.444], [-7.567, 7.637, -13.444], [-2.164, 6.21, -13.447], [0.025, 3.997, -13.44], [-3.999, 6.205, -11.408], [-0.086, 5.908, -11.412], [0.099, 2.104, -11.409], [-8.009, 9.848, -11.407], [-8.028, 6.015, -11.377], [-1.998, 2.004, -9.97], [-6.024, 6.035, -9.896], [-6.006, 10.002, -9.878], [-9.983, 10.006, -9.854], [-2.032, 6.028, -9.855], [-2.018, 3.988, -8.555], [2.023, 4.031, -8.552], [-5.996, 4.033, -8.52], [-10.029, 7.998, -8.511], [-6.01, 8.014, -8.498], [0.002, 4.01, -7.108], [-3.997, 4.003, -7.072], [-3.995, 8.018, -7.069], [4.0, 4.018, -7.068], [-8.021, 8.013, -7.064], [0.0, 2.019, -5.698], [-8.014, 6.01, -5.684], [-8.019, 10.023, -5.691], [-0.001, 6.001, -5.7], [-4.002, 6.01, -5.693], [-6.011, 10.018, -4.25], [-2.004, 6.011, -4.25], [-6.011, 6.011, -4.25], [2.004, 2.004, -4.25], [-2.004, 2.004, -4.25], [-10.018, 8.014, -2.834], [-2.004, 8.014, -2.834], [-6.011, 8.014, -2.834], [2.004, 4.007, -2.834], [-2.004, 4.007, -2.834], [-4.007, 8.014, -1.417], [0.0, 4.007, -1.417], [-4.007, 4.007, -1.417], [-8.014, 8.014, -1.417], [0.0, 0.0, -1.417], [-8.014, 6.011, 0.0], [0.0, 6.011, 0.0], [-4.007, 6.011, 0.0], [-8.014, 10.018, 0.0], [0.0, 2.004, 0.0], [-2.004, 6.011, 1.417], [2.004, 2.004, 1.417], [-2.004, 2.004, 1.417], [-6.011, 6.011, 1.417], [-6.011, 10.018, 1.417], [-2.004, 8.014, 2.834], [2.004, 4.007, 2.834], [-2.004, 4.007, 2.834], [-6.011, 8.014, 2.834], [-10.018, 8.014, 2.834], [0.0, 4.007, 4.25], [-8.014, 8.014, 4.25], [0.0, 0.0, 4.25], [-4.007, 4.007, 4.25], [-4.007, 8.014, 4.25], [-0.001, 6.016, 5.745], [-8.012, 10.008, 5.623], [-0.039, 2.013, 5.687], [-3.975, 6.001, 5.69], [-8.03, 6.015, 5.63], [-10.014, 9.964, 6.989], [-6.018, 9.983, 7.011], [-6.025, 5.931, 7.026], [-2.016, 2.055, 7.176], [-2.015, 6.108, 7.21], [2.159, 3.922, 8.418], [-6.069, 8.002, 8.43], [-10.016, 7.967, 8.44], [-5.953, 4.1, 8.56], [-1.91, 4.034, 8.731], [-4.015, 8.147, 9.698], [-8.032, 7.978, 9.807], [0.222, 3.777, 9.825], [-7.949, 11.875, 9.901], [-2.492, 4.215, 11.167], [-8.051, 9.85, 11.423], [0.478, 1.767, 11.43], [-8.408, 6.129, 11.442], [-4.437, 6.646, 11.587], [1.227, 5.143, 11.62], [-5.094, 3.399, 11.67], [-0.157, 3.863, 13.415], [-2.363, 6.111, 13.446], [-6.611, 10.63, 13.447], [-0.969, 0.781, 13.455], [-9.831, 9.736, 13.455], [-7.562, 7.573, 13.46], [-5.443, 5.242, 13.479], [-4.473, 8.404, 13.509], [-3.253, 2.982, 13.509], [-1.417, 2.558, 15.119], [1.699, 3.474, 15.116], [-9.373, 7.951, 15.12], [-8.495, 11.041, 15.122], [-11.173, 8.388, 15.122], [-0.541, 5.669, 15.136], [-6.273, 8.852, 15.132], [-3.654, 4.799, 15.147], [-2.732, 7.917, 15.157], [-7.185, 5.732, 15.164], [0.375, 2.122, 15.154], [-5.832, 7.058, 15.168], [-8.037, 9.304, 15.162], [-1.874, 4.338, 15.183], [-8.921, 6.192, 15.183], [1.238, 5.21, 15.19], [-4.091, 6.586, 15.207], [-5.001, 3.447, 15.225], [-6.731, 10.618, 16.938], [-7.621, 7.502, 16.947], [-0.955, 0.8, 16.935], [-9.852, 9.718, 16.933], [-3.194, 3.016, 16.948], [-0.075, 3.908, 16.941], [-5.412, 5.258, 16.959], [-2.303, 6.137, 16.956], [-4.512, 8.386, 16.956], [-6.298, 8.821, 18.694], [-7.191, 5.701, 18.701], [-8.525, 11.042, 18.688], [-9.414, 7.929, 18.689], [1.264, 5.245, 18.697], [0.377, 2.132, 18.691], [-4.97, 3.466, 18.708], [-1.854, 4.354, 18.702], [-4.077, 6.588, 18.706], [-8.959, 6.16, 18.698], [-5.844, 7.047, 18.702], [-11.187, 8.383, 18.688], [-8.069, 9.277, 18.693], [-1.398, 2.585, 18.691], [1.722, 3.48, 18.689], [-3.624, 4.811, 18.701], [-0.508, 5.7, 18.698], [-2.731, 7.932, 18.704], [-6.742, 10.606, 20.46], [-7.632, 7.49, 20.464], [-0.955, 0.806, 20.459], [-9.859, 9.714, 20.459], [-3.183, 3.03, 20.465], [-0.066, 3.921, 20.462], [-5.408, 5.26, 20.468], [-2.292, 6.148, 20.467], [-4.516, 8.379, 20.467], [-6.3, 8.816, 22.228], [-7.191, 5.698, 22.231], [-8.528, 11.041, 22.224], [-9.418, 7.925, 22.224], [1.267, 5.251, 22.227], [0.377, 2.135, 22.224], [-4.967, 3.471, 22.231], [-1.85, 4.361, 22.228], [-4.076, 6.588, 22.232], [-8.963, 6.155, 22.228], [-5.846, 7.045, 22.229], [-11.189, 8.381, 22.224], [-8.072, 9.272, 22.225], [-1.396, 2.591, 22.226], [1.722, 3.482, 22.223], [-3.621, 4.817, 22.232], [-0.505, 5.708, 22.23], [-2.73, 7.935, 22.231], [-6.745, 10.604, 23.979], [-7.634, 7.488, 23.98], [-0.954, 0.809, 23.979], [-9.86, 9.714, 23.977], [-3.185, 3.034, 23.983], [-0.066, 3.924, 23.978], [-5.406, 5.262, 23.988], [-2.293, 6.151, 23.987], [-4.514, 8.379, 23.985]]}, "structure_relaxed_in_r2scan": {"lattice_angstrom": [[4.007, 4.007, 0.0], [-12.022, 8.015, 0.0], [2.14, -2.295, 40.828]], "species": ["B", "B", "B", "B", "B", "B", "B", "B", "B", "B", "B", "B", "B", "B", "B", "B", "B", "B", "Sc", "Sc", "Sc", "Sc", "Sc", "Sc", "Sc", "Sc", "Sc", "Se", "Se", "Se", "Se", "Se", "Zn", "Zn", "Zn", "Zn", "Zn", "Se", "Se", "Se", "Se", "Se", "Zn", "Zn", "Zn", "Zn", "Zn", "Se", "Se", "Se", "Se", "Se", "Zn", "Zn", "Zn", "Zn", "Zn", "Se", "Se", "Se", "Se", "Se", "Zn", "Zn", "Zn", "Zn", "Zn", "Se", "Se", "Se", "Se", "Se", "Zn", "Zn", "Zn", "Zn", "Zn", "Se", "Se", "Se", "Se", "Se", "Zn", "Zn", "Zn", "Zn", "Zn", "Se", "Se", "Se", "Se", "Se", "Zn", "Zn", "Zn", "Zn", "Zn", "Se", "Se", "Se", "Se", "Se", "Zn", "Zn", "Zn", "Zn", "Zn", "Se", "Se", "Se", "Se", "Se", "Se", "Sc", "Sc", "Sc", "Sc", "Sc", "Sc", "Sc", "Sc", "Sc", "B", "B", "B", "B", "B", "B", "B", "B", "B", "B", "B", "B", "B", "B", "B", "B", "B", "B", "Sc", "Sc", "Sc", "Sc", "Sc", "Sc", "Sc", "Sc", "Sc", "B", "B", "B", "B", "B", "B", "B", "B", "B", "B", "B", "B", "B", "B", "B", "B", "B", "B", "Sc", "Sc", "Sc", "Sc", "Sc", "Sc", "Sc", "Sc", "Sc", "B", "B", "B", "B", "B", "B", "B", "B", "B", "B", "B", "B", "B", "B", "B", "B", "B", "B", "Sc", "Sc", "Sc", "Sc", "Sc", "Sc", "Sc", "Sc", "Sc"], "cartesian_positions_angstrom": [[0.455, 2.205, -15.136], [-0.417, 5.778, -15.136], [-3.996, 6.648, -15.124], [-7.986, 9.349, -15.122], [-8.456, 11.102, -15.123], [-3.526, 4.896, -15.124], [-8.869, 6.227, -15.104], [-4.888, 3.53, -15.121], [1.342, 5.32, -15.117], [-7.119, 5.762, -15.102], [-11.104, 8.46, -15.116], [-1.303, 2.664, -15.118], [1.8, 3.547, -15.112], [-1.76, 4.436, -15.116], [-2.649, 7.999, -15.103], [-9.33, 7.998, -15.103], [-5.764, 7.109, -15.093], [-6.217, 8.889, -15.091], [-0.861, 0.867, -13.526], [-3.105, 3.107, -13.529], [-5.315, 5.315, -13.511], [-6.665, 10.682, -13.513], [-9.792, 9.792, -13.484], [-4.413, 8.408, -13.458], [-7.567, 7.593, -13.461], [-2.19, 6.204, -13.481], [0.016, 3.992, -13.464], [-4.011, 6.26, -11.38], [-0.093, 5.891, -11.395], [0.104, 2.116, -11.392], [-8.004, 9.786, -11.378], [-8.024, 6.01, -11.34], [-1.999, 2.004, -10.007], [-6.021, 6.041, -9.913], [-6.005, 9.994, -9.902], [-9.972, 10.002, -9.892], [-2.042, 6.031, -9.895], [-2.022, 3.991, -8.553], [2.024, 4.027, -8.55], [-5.995, 4.03, -8.513], [-10.032, 7.997, -8.507], [-6.012, 8.014, -8.476], [0.0, 4.009, -7.13], [-3.997, 4.0, -7.084], [-3.992, 8.017, -7.081], [3.998, 4.019, -7.081], [-8.027, 8.012, -7.076], [-0.0, 2.02, -5.688], [-8.014, 6.01, -5.671], [-8.02, 10.024, -5.679], [0.0, 5.999, -5.69], [-4.001, 6.007, -5.68], [-6.011, 10.018, -4.25], [-2.004, 6.011, -4.25], [-6.011, 6.011, -4.25], [2.004, 2.004, -4.25], [-2.004, 2.004, -4.25], [-10.018, 8.014, -2.834], [-2.004, 8.014, -2.834], [-6.011, 8.014, -2.834], [2.004, 4.007, -2.834], [-2.004, 4.007, -2.834], [-4.007, 8.014, -1.417], [0.0, 4.007, -1.417], [-4.007, 4.007, -1.417], [-8.014, 8.014, -1.417], [0.0, 0.0, -1.417], [-8.014, 6.011, 0.0], [0.0, 6.011, 0.0], [-4.007, 6.011, 0.0], [-8.014, 10.018, 0.0], [0.0, 2.004, 0.0], [-2.004, 6.011, 1.417], [2.004, 2.004, 1.417], [-2.004, 2.004, 1.417], [-6.011, 6.011, 1.417], [-6.011, 10.018, 1.417], [-2.004, 8.014, 2.834], [2.004, 4.007, 2.834], [-2.004, 4.007, 2.834], [-6.011, 8.014, 2.834], [-10.018, 8.014, 2.834], [0.0, 4.007, 4.25], [-8.014, 8.014, 4.25], [0.0, 0.0, 4.25], [-4.007, 4.007, 4.25], [-4.007, 8.014, 4.25], [-0.008, 6.016, 5.717], [-8.021, 10.01, 5.615], [-0.045, 2.01, 5.67], [-3.976, 6.003, 5.672], [-8.03, 6.014, 5.62], [-10.027, 9.97, 7.012], [-6.022, 9.985, 7.03], [-6.023, 5.935, 7.045], [-2.03, 2.063, 7.193], [-2.015, 6.09, 7.231], [2.126, 3.927, 8.427], [-6.061, 8.004, 8.432], [-10.025, 7.97, 8.437], [-5.971, 4.094, 8.552], [-1.933, 4.033, 8.719], [-4.012, 8.175, 9.77], [-8.031, 7.983, 9.836], [0.184, 3.778, 9.899], [-7.971, 11.87, 9.933], [-2.505, 4.27, 11.205], [-8.052, 9.856, 11.416], [0.494, 1.745, 11.429], [-8.436, 6.147, 11.437], [-4.44, 6.626, 11.58], [1.231, 5.163, 11.618], [-5.097, 3.384, 11.667], [-0.146, 3.879, 13.445], [-2.351, 6.113, 13.478], [-6.641, 10.622, 13.486], [-0.975, 0.798, 13.499], [-9.834, 9.74, 13.48], [-7.568, 7.536, 13.502], [-5.423, 5.23, 13.521], [-4.471, 8.397, 13.527], [-3.237, 2.989, 13.532], [-1.406, 2.575, 15.153], [1.708, 3.48, 15.127], [-9.388, 7.944, 15.109], [-8.515, 11.04, 15.125], [-11.173, 8.396, 15.124], [-0.525, 5.688, 15.169], [-6.282, 8.836, 15.123], [-3.642, 4.805, 15.185], [-2.732, 7.924, 15.175], [-7.186, 5.712, 15.165], [0.369, 2.122, 15.159], [-5.826, 7.056, 15.172], [-8.041, 9.302, 15.159], [-1.872, 4.343, 15.173], [-8.926, 6.188, 15.176], [1.238, 5.22, 15.197], [-4.094, 6.581, 15.216], [-4.991, 3.447, 15.239], [-6.731, 10.617, 16.933], [-7.621, 7.502, 16.941], [-0.955, 0.799, 16.932], [-9.852, 9.717, 16.926], [-3.19, 3.019, 16.952], [-0.077, 3.908, 16.941], [-5.412, 5.257, 16.956], [-2.302, 6.135, 16.955], [-4.508, 8.385, 16.952], [-6.308, 8.813, 18.675], [-7.202, 5.694, 18.687], [-8.536, 11.033, 18.673], [-9.424, 7.921, 18.67], [1.256, 5.238, 18.69], [0.368, 2.124, 18.686], [-4.98, 3.46, 18.698], [-1.862, 4.349, 18.683], [-4.088, 6.582, 18.702], [-8.952, 6.17, 18.693], [-5.836, 7.057, 18.688], [-11.18, 8.393, 18.677], [-8.063, 9.286, 18.686], [-1.39, 2.593, 18.684], [1.728, 3.489, 18.674], [-3.618, 4.822, 18.7], [-0.502, 5.71, 18.694], [-2.724, 7.941, 18.691], [-6.743, 10.602, 20.439], [-7.632, 7.486, 20.442], [-0.955, 0.805, 20.442], [-9.859, 9.71, 20.438], [-3.184, 3.028, 20.45], [-0.066, 3.921, 20.444], [-5.408, 5.257, 20.451], [-2.294, 6.145, 20.451], [-4.517, 8.38, 20.448], [-6.309, 8.807, 22.192], [-7.199, 5.693, 22.198], [-8.539, 11.035, 22.192], [-9.428, 7.917, 22.182], [1.257, 5.243, 22.192], [0.368, 2.13, 22.191], [-4.978, 3.464, 22.194], [-1.859, 4.354, 22.186], [-4.084, 6.584, 22.202], [-8.958, 6.164, 22.198], [-5.84, 7.054, 22.189], [-11.182, 8.387, 22.19], [-8.067, 9.278, 22.19], [-1.39, 2.599, 22.189], [1.728, 3.49, 22.18], [-3.616, 4.824, 22.202], [-0.502, 5.712, 22.201], [-2.726, 7.941, 22.195], [-6.75, 10.598, 23.933], [-7.634, 7.484, 23.932], [-0.95, 0.81, 23.934], [-9.861, 9.71, 23.926], [-3.189, 3.026, 23.942], [-0.065, 3.923, 23.933], [-5.403, 5.259, 23.943], [-2.297, 6.148, 23.943], [-4.513, 8.38, 23.942]]}}], "notes_on_the_results": {"notes": ["in cell 1 the two interfaces together are rich in the semiconductor's anions, as the search could choose among a face's endings and add atoms; a real contact with fewer to draw on could have another barrier", "at electron barriers under 0.22 eV the Fermi level is inside r²SCAN's own conduction band, whose electrons may hold the barrier up", "the search could add or remove atoms at the chemical potentials given, as if from a reservoir, and the interface energy includes what that gained; had the two crystals been their only source, with pure elements left over, the same cells would give 2.05 J/m², or less if those elements reacted in turn", "the calculated gap is 0.2 to 0.4 eV narrower than the measured one"]}, "run_times": ["structure search with the learned potential PET-MAD, 8 runs (166 to 256 atoms): 1,077 to 1,401 s each on 16 vCPUs (AMD EPYC).", "r²SCAN relaxation in our DFT code (203 atoms): 452 s on 16 vCPUs (Intel Xeon).", "r²SCAN single point in our DFT code (203 atoms): 277 s on 60 vCPUs (AMD EPYC)."]}